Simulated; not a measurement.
{"material": "amorphous SiO₂/largely crystalline HfO₂ with an oxide layer of Tm, at 3.6×10¹⁴ cations/cm²", "family": "thinner and thicker dipole layers between amorphous silica and largely crystalline hafnia", "design": {"dopant": "Tm", "codopant": null, "share": 50, "cations": 4}, "added_cations_1e14_per_cm2": {"Tm": 3.63}, "method": "Learned potentials made this structure. NEP89 quenched the two films, and PET-MAD relaxed them, and then, with every mass set to 25 u, melted the middle of the stack at 5000 K, held it at 3200 K for 4.5 ps, cooled it to 1400 K in 9 ps and then to 100 K, and relaxed it. r²SCAN in our DFT code at 500 eV (PAW, Γ point, dipole correction) then relaxed it for up to 12 steps, towards 0.12 eV/Å. Atoms tagged 0 stayed where the potentials put them, and those tagged 2 moved as one body. The undoped stacks' and crystalline oxides' values were calculated beforehand in our DFT code, with the same PAW files. A threshold shift is the vacuum step of a blank, which is the same stack with a layer of HfO₂, less this stack's. The learned potential is poor for open 4f shells, so it melted Lu in place of Tm, and only the DFT relaxation tells the two apart. There Tm is trivalent, with its 4f electrons held in the core, so their levels are left out of the gap. The blank's layer has as many cations as this one. What HSE06 adds to the blank is taken from a blank with eight. No cell was tested for whether bonds still join the silica to the hafnia.", "check_against_measurements": "At this dose the method failed its check. With La, Al and Y, mean shifts from the blank were 0.165 V off, where predicting no shift gives 0.166, though the three came out in the measured order. From the stack with no layer, which wasn't the check's zero, they were 0.05 V off. The measured values were interpolated or scaled from other doses, and the other elements and quantities are unchecked at this one. No measured shift was compared for Tm.", "limits": "There is no silicon channel, gate metal or fixed charge, and the layer was put at the interface by hand. The potentials have no explicit long-range electrostatics. PET-MAD's energies favour large dipoles more than r²SCAN's do, so it probably exaggerates differences between layers. The slab's free faces can set its gap. The melt's height is fixed by an assumed volume for each oxide, which the added thickness mostly repeats.", "note": "This is one small glass. Its step scatters from glass to glass by 0.6 to 1.2 V, depending on the layer, so only the mean of many is a prediction. A state's shares are as our DFT code divides it among the atoms, and another division would give other shares.", "caution": "Some of these results are doubtful; see the notes after them.", "zero_of_the_shifts": "The blank only adds HfO₂ to HfO₂, which should shift nothing, yet its vacuum step lies 0.21 ± 0.05 V from that of the stack with no layer, for an unknown cause. So the zero of these shifts is unsure by about that much, and those from the blank were mostly more negative than the measured ones. This layer's mean shift is negative from the blank and positive from the stack with no layer, so the calculation doesn't show which way it moves a threshold.", "threshold_shift_of_all_cells_V": {"mean": -0.012, "standard_error": 0.068, "cells": 128, "mean_from_the_stack_with_no_layer": 0.201}, "r2SCAN": {"vacuum_step_hafnia_less_silica_eV": -0.458, "slab_gap_eV": 3.696, "highest_filled_state_shares": {"O": 0.96, "Si": 0.0, "Hf": 0.04, "Tm": 0.0}, "lowest_empty_state_shares": {"O": 0.41, "Si": 0.01, "Hf": 0.57, "Tm": 0.02}, "threshold_shift_V": -0.056, "largest_force_left_eV_per_angstrom": 0.106, "dopants": {"Tm": {"effective_coordination_number": 5.03, "oxygen_bond_angstrom": 2.212, "share_of_its_oxygens_on_Si": 0.47, "share_of_its_oxygens_on_Hf": 0.82}}, "Si_O_Si_bridges": 40, "oxygens_on_one_Si": 16, "O_O_bonds": 0}, "structure_from_the_learned_potentials": {"cell_angstrom": [10.5, 10.5, 28.0], "elements": "O O O Si O O Si O O Si Si Si O O Si Si O Si O Si O Si Si Si O O Si O Si O O O Si Si O O Si O O Si O O Si O O O O O O O O O O Si O Si Si O O Si O O O O O O O O Si O O O O Hf Hf O O O O O O O O Hf Hf O O Hf O O O Hf O O O O Hf Hf O O O O Hf O Hf O O O Hf O Hf Hf O O O O O Hf Hf Hf O O O Hf Hf O O Hf O Hf O O O Hf O Hf O O O O Hf O Hf O Tm O O O Tm Tm Tm O O O", "tags": "0110111100111100010000100000110111010111101111010000110011100111100010102121122122212112121111111122221112222122121112211221221112222211211222111111111111", "positions_angstrom": [[9.99, 1.163, 5.389], [6.808, 0.882, 11.025], [6.75, 7.656, 12.816], [6.334, 0.602, 7.179], [10.277, 8.3, 9.315], [5.639, 2.554, 15.344], [4.416, 6.924, 15.431], [0.549, 9.615, 11.406], [8.33, 4.993, 7.882], [7.31, 4.896, 9.146], [0.038, 1.663, 9.241], [4.291, 8.883, 9.812], [8.398, 9.368, 10.873], [0.143, 2.889, 10.286], [10.016, 8.405, 7.77], [2.273, 7.023, 6.999], [2.165, 5.665, 6.101], [0.35, 5.911, 11.617], [5.89, 4.426, 8.465], [10.462, 2.546, 6.178], [2.137, 4.033, 8.171], [7.879, 7.685, 5.956], [5.088, 4.868, 10.946], [8.198, 4.75, 6.265], [9.816, 9.944, 7.269], [5.176, 10.099, 6.627], [4.969, 8.501, 6.849], [7.59, 0.715, 6.161], [9.363, 3.42, 11.143], [6.445, 5.678, 10.32], [8.616, 7.689, 7.394], [5.211, 3.266, 11.194], [8.925, 1.566, 13.654], [9.888, 8.656, 10.807], [2.608, 6.528, 8.524], [8.172, 3.849, 10.108], [9.007, 10.452, 5.944], [9.401, 2.677, 14.681], [3.643, 4.968, 10.209], [7.779, 0.196, 9.974], [9.743, 0.149, 13.976], [3.49, 7.952, 6.405], [5.24, 7.293, 12.528], [9.436, 7.974, 14.779], [9.14, 0.94, 9.588], [5.557, 0.202, 17.226], [8.546, 9.016, 5.192], [0.987, 5.499, 10.182], [6.987, 0.029, 8.544], [0.841, 7.789, 7.048], [8.214, 6.169, 5.422], [1.482, 3.083, 5.818], [4.64, 10.462, 9.854], [3.979, 0.508, 17.086], [6.249, 7.796, 6.111], [5.566, 3.624, 7.067], [2.328, 5.185, 9.332], [2.667, 0.638, 11.68], [1.287, 0.661, 9.397], [2.477, 4.132, 6.586], [10.492, 2.224, 7.761], [9.03, 2.206, 12.16], [2.868, 10.264, 17.965], [4.72, 8.111, 11.195], [4.931, 5.708, 12.328], [5.664, 2.043, 7.379], [4.088, 3.887, 6.438], [4.992, 8.235, 8.438], [1.856, 10.232, 10.598], [6.736, 4.058, 6.018], [9.838, 4.702, 12.015], [9.41, 3.754, 5.835], [3.579, 0.501, 20.794], [8.682, 0.507, 18.646], [2.166, 5.758, 21.279], [4.361, 7.622, 13.95], [2.118, 2.431, 19.256], [8.787, 2.259, 22.758], [8.789, 9.255, 22.76], [5.007, 4.31, 17.733], [1.051, 0.508, 20.994], [6.302, 4.01, 20.994], [0.729, 9.259, 22.805], [8.902, 4.024, 18.618], [10.083, 0.508, 22.386], [10.229, 2.611, 17.805], [0.447, 5.492, 15.467], [2.167, 9.258, 21.279], [10.227, 5.549, 18.025], [8.788, 5.76, 22.761], [0.425, 7.824, 16.784], [5.788, 0.681, 14.8], [3.828, 0.182, 15.492], [1.496, 6.213, 12.666], [5.29, 7.489, 16.72], [6.607, 9.316, 15.08], [1.345, 1.119, 17.992], [4.056, 3.568, 15.713], [8.83, 7.502, 20.801], [3.537, 9.256, 22.752], [8.831, 0.503, 20.802], [0.729, 2.259, 22.807], [10.412, 9.746, 15.806], [7.443, 9.518, 19.017], [9.351, 6.497, 16.279], [6.303, 0.51, 20.993], [3.578, 4.005, 20.796], [1.05, 4.008, 20.991], [4.83, 7.508, 22.38], [1.026, 1.025, 16.001], [7.419, 9.259, 21.286], [2.165, 2.259, 21.278], [1.466, 9.347, 14.551], [5.977, 2.258, 22.807], [7.758, 7.312, 17.139], [7.348, 5.387, 19.068], [8.119, 4.753, 16.668], [4.83, 0.507, 22.379], [10.083, 4.008, 22.385], [3.369, 3.893, 18.738], [2.482, 5.693, 19.093], [1.052, 7.507, 20.993], [6.304, 7.51, 20.995], [6.453, 5.656, 17.328], [4.83, 4.008, 22.38], [5.977, 5.758, 22.808], [0.009, 10.241, 18.255], [4.895, 1.304, 11.283], [9.851, 7.263, 11.62], [7.417, 2.259, 21.285], [3.536, 2.256, 22.749], [3.538, 5.759, 22.75], [0.73, 5.757, 22.805], [10.083, 7.507, 22.385], [7.822, 2.301, 19.046], [1.56, 6.149, 17.399], [3.58, 7.504, 20.794], [3.624, 2.115, 17.258], [2.855, 6.875, 15.908], [8.828, 4.006, 20.802], [7.418, 5.759, 21.287], [5.977, 9.26, 22.807], [6.796, 9.076, 17.08], [2.326, 4.286, 16.95], [2.467, 0.674, 13.932], [7.441, 0.888, 13.692], [4.675, 0.74, 13.171], [8.467, 10.269, 16.698], [1.328, 7.272, 14.379], [0.586, 3.276, 15.66], [8.027, 9.085, 13.489], [5.012, 5.4, 15.383], [2.646, 8.976, 9.91], [2.55, 2.829, 14.593]]}, "structure_after_r2SCAN": {"cell_angstrom": [10.5, 10.5, 28.0], "elements": "O O O Si O O Si O O Si Si Si O O Si Si O Si O Si O Si Si Si O O Si O Si O O O Si Si O O Si O O Si O O Si O O O O O O O O O O Si O Si Si O O Si O O O O O O O O Si O O O O Hf Hf O O O O O O O O Hf Hf O O Hf O O O Hf O O O O Hf Hf O O O O Hf O Hf O O O Hf O Hf Hf O O O O O Hf Hf Hf O O O Hf Hf O O Hf O Hf O O O Hf O Hf O O O O Hf O Hf O Tm O O O Tm Tm Tm O O O", "tags": "0110111100111100010000100000110111010111101111010000110011100111100010102121122122212112121111111122221112222122121112211221221112222211211222111111111111", "positions_angstrom": [[9.99, 1.163, 5.389], [6.796, 0.87, 11.048], [6.833, 7.822, 12.843], [6.334, 0.602, 7.179], [10.294, 8.331, 9.312], [5.682, 2.919, 15.259], [4.456, 7.294, 15.381], [0.584, 9.626, 11.423], [8.33, 4.993, 7.882], [7.31, 4.896, 9.146], [0.033, 1.701, 9.25], [4.329, 8.979, 9.785], [8.441, 9.427, 10.863], [0.184, 2.958, 10.248], [10.016, 8.405, 7.77], [2.273, 7.023, 6.999], [2.165, 5.665, 6.101], [0.41, 5.982, 11.61], [5.89, 4.426, 8.465], [10.462, 2.546, 6.178], [2.137, 4.033, 8.171], [7.879, 7.685, 5.956], [5.112, 4.972, 10.957], [8.198, 4.75, 6.265], [9.816, 9.944, 7.269], [5.176, 10.099, 6.627], [4.969, 8.501, 6.849], [7.59, 0.715, 6.161], [9.425, 3.516, 11.123], [6.459, 5.746, 10.276], [8.616, 7.689, 7.394], [5.268, 3.369, 11.205], [8.97, 1.837, 13.663], [9.914, 8.688, 10.803], [2.608, 6.528, 8.524], [8.201, 3.917, 10.128], [9.007, 10.452, 5.944], [9.468, 2.998, 14.62], [3.65, 5.0, 10.232], [7.781, 0.229, 9.972], [9.772, 0.431, 13.982], [3.49, 7.952, 6.405], [5.328, 7.46, 12.505], [9.518, 8.3, 14.698], [9.11, 1.028, 9.59], [5.621, 0.606, 17.174], [8.546, 9.016, 5.192], [1.0, 5.524, 10.17], [6.987, 0.029, 8.544], [0.841, 7.789, 7.048], [8.214, 6.169, 5.422], [1.482, 3.083, 5.818], [4.628, 10.572, 9.778], [4.03, 0.894, 17.076], [6.249, 7.796, 6.111], [5.566, 3.624, 7.067], [2.342, 5.19, 9.334], [2.693, 0.727, 11.646], [1.257, 0.671, 9.41], [2.477, 4.132, 6.586], [10.492, 2.224, 7.761], [9.1, 2.3, 12.116], [2.92, 10.678, 17.978], [4.846, 8.264, 11.157], [4.982, 5.875, 12.305], [5.664, 2.043, 7.379], [4.088, 3.887, 6.438], [4.992, 8.235, 8.438], [1.876, 10.276, 10.61], [6.736, 4.058, 6.018], [9.918, 4.766, 12.025], [9.41, 3.754, 5.835], [3.693, 0.986, 20.721], [8.748, 0.946, 18.577], [2.281, 6.243, 21.206], [4.409, 7.899, 13.857], [2.193, 2.903, 19.183], [8.901, 2.744, 22.686], [8.903, 9.74, 22.687], [5.109, 4.665, 17.663], [1.166, 0.993, 20.921], [6.417, 4.494, 20.921], [0.844, 9.744, 22.733], [8.982, 4.461, 18.556], [10.197, 0.992, 22.313], [10.33, 3.06, 17.713], [0.508, 5.889, 15.4], [2.282, 9.743, 21.206], [10.308, 5.974, 17.968], [8.902, 6.244, 22.688], [0.466, 8.234, 16.747], [5.81, 1.031, 14.787], [3.852, 0.532, 15.492], [1.566, 6.357, 12.622], [5.337, 7.868, 16.659], [6.637, 9.659, 15.056], [1.416, 1.565, 17.947], [4.114, 3.937, 15.649], [8.945, 7.987, 20.729], [3.652, 9.741, 22.679], [8.945, 0.988, 20.73], [0.843, 2.744, 22.734], [10.493, 10.109, 15.803], [7.518, 9.962, 18.968], [9.418, 6.884, 16.23], [6.418, 0.995, 20.921], [3.692, 4.49, 20.723], [1.164, 4.493, 20.918], [4.945, 7.993, 22.308], [1.101, 1.395, 15.944], [7.533, 9.744, 21.214], [2.28, 2.744, 21.206], [1.517, 9.686, 14.522], [6.091, 2.743, 22.734], [7.822, 7.705, 17.071], [7.426, 5.83, 18.998], [8.188, 5.148, 16.61], [4.944, 0.992, 22.306], [10.197, 4.492, 22.312], [3.458, 4.342, 18.673], [2.587, 6.155, 19.016], [1.166, 7.992, 20.92], [6.418, 7.994, 20.923], [6.523, 6.044, 17.268], [4.945, 4.493, 22.307], [6.092, 6.243, 22.735], [0.08, 10.687, 18.211], [4.899, 1.41, 11.24], [9.874, 7.295, 11.6], [7.532, 2.744, 21.213], [3.65, 2.741, 22.677], [3.652, 6.244, 22.678], [0.845, 6.242, 22.733], [10.197, 7.992, 22.312], [7.918, 2.754, 18.979], [1.639, 6.575, 17.342], [3.694, 7.989, 20.722], [3.675, 2.505, 17.195], [2.888, 7.299, 15.825], [8.942, 4.491, 20.73], [7.532, 6.244, 21.215], [6.091, 9.745, 22.734], [6.86, 9.459, 17.06], [2.408, 4.716, 16.882], [2.5, 1.005, 13.93], [7.47, 1.216, 13.71], [4.692, 0.997, 13.152], [8.531, 10.638, 16.649], [1.35, 7.608, 14.246], [0.658, 3.669, 15.585], [8.034, 9.388, 13.479], [5.036, 5.77, 15.333], [2.685, 9.021, 9.945], [2.6, 3.195, 14.537]]}, "notes_on_the_results": {"known_limit": "Where our DFT code holds a lanthanide's 4f shell in the core, it uses pslibrary's PAW files with an added f projector. That projector was set by agreement with VASP, so a repeat in VASP isn't wholly independent. "}, "run_times": ["melt and quench of 2 cells with the learned potential PET-MAD, 64 runs (154 atoms): 1,906 to 5,126 s each on 4 vCPUs (AMD EPYC, Intel Xeon).", "r²SCAN relaxation in our DFT code, 128 runs (154 atoms): 114 to 823 s each on 16 vCPUs (AMD EPYC, Intel Xeon).", "HSE06 single point in our DFT code, 4 runs (154 atoms): 477 to 564 s each on 16 vCPUs (AMD EPYC)."]}